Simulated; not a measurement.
{"formula": "BiGaO3", "space_group": "Cm", "property": "effective masses", "method": {"name": "r²SCAN without spin–orbit coupling or phonons, as the bare bands' conductivity masses, averaged over each edge's carriers at 300 K", "program": "The DFT code and BoltzTraP2 26.3.1", "known_error": "Without spin–orbit coupling, masses in compounds of Tl, Pb, Bi, Po or At can be far off, and in our tests on two lead chalcogenides were about four times the measured ones or more."}, "notes": ["A carrier's mass is the harmonic mean over directions.", "The distance to the next band is the least at one k-point, among the states within 0.1 eV of the edge.", "Spin–orbit coupling on its heavy atoms can change the masses markedly.", "Coordinates of k are in the reciprocal axes of the conventional cell.", "The remaining notes are on the crystal's structure and ground state.", "With spin–orbit coupling a gap in r²SCAN is usually too narrow, so it needn't be nearer the real one than the gap without."], "caution": "The crystal's structure or ground state is in some doubt; see the notes after the results.", "values": {"electron_mass_mₑ": 0.4, "electron_masses_by_direction_mₑ": {"at 2° from the normal to the ab plane": 0.44, "across that direction": 0.38}, "electron_density_of_states_mass_mₑ": 0.39, "effective_density_of_conduction_states_at_300_K_per_cm3": 6.2e+18, "conduction_bottom_at": "zone-boundary point k = (0, 0, 0.5)", "distance_to_the_next_conduction_band_eV": 2.33, "hole_mass_mₑ": 1.1, "hole_masses_by_direction_mₑ": {"along b": 0.68, "normal to the bc plane": 0.88, "along c": 5.0}, "hole_density_of_states_mass_mₑ": 2.2, "effective_density_of_valence_states_at_300_K_per_cm3": 8.3e+19, "valence_top_at": "zone-boundary point k = (0.5, 0.5, 0)", "distance_to_the_next_valence_band_eV": 1.16}, "structure": {"cell": {"a": 5.256, "b": 5.232, "c": 4.744, "beta": 92.81}, "sites": [["Bi", "2a", 0, 0, 0], ["Ga", "2a", 0.4519, 0, 0.5629], ["O", "2a", 0.4249, 0, 0.178], ["O", "4b", 0.1993, 0.247, 0.6998]], "relaxed_in": "r²SCAN", "starting_structure": "a calculated one from the Open Quantum Materials Database"}, "ground_state": {"method": "r²SCAN", "program": "dft", "energy_above_hull_meV_per_atom": 28, "magnetic_order": "none"}, "notes_on_the_results": {"notes": ["The remaining notes are on the crystal's structure and ground state.", "The crystal's relaxation moved far from the starting structure.", "Another structure of this formula, a measured one (COD 4002370) in space group Pcca, lies 13 meV per atom below the crystal.", "Without spin–orbit coupling, a wide gap in r²SCAN of an oxide of Bi is typically within about 10% of the measured edge of absorption."]}, "run_times": {"this_property": ["r²SCAN single point with band energies, 5 runs (5 atoms, 144 k-points): from 10 s (bands at 320 k-points) to 14 s (bands at 222 k-points) on 4 vCPUs (AMD EPYC), summing to 62 s.", "BoltzTraP2, band interpolation and Boltzmann transport (5 atoms, 2 bands, 754 irreducible k-points): 16 s on 4 vCPUs (AMD EPYC).", "Together these used 5.2 vCPU-minutes."]}}